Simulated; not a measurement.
{"material": "amorphous SiO₂/largely crystalline HfO₂ with an oxide layer of 75% Yb and 25% Sr", "family": "dipole layers between amorphous silica and largely crystalline hafnia", "design": {"dopant": "Yb", "codopant": "Sr", "share": 25}, "added_cations_1e14_per_cm2": {"Sr": 1.81, "Yb": 5.44}, "method": "Learned potentials made this structure. NEP89 quenched the two films, and PET-MAD relaxed them, and then, with every mass set to 25 u, melted the middle of the stack at 5000 K, held it at 3200 K for 4.5 ps, cooled it to 1400 K in 9 ps and then to 100 K, and relaxed it. r²SCAN in VASP at 420 eV (PAW, Γ point, dipole correction) then relaxed it for up to 12 steps, towards 0.12 eV/Å. Atoms tagged 0 stayed where the potentials put them, and those tagged 2 moved as one body. A threshold shift is the vacuum step of a blank, which is the same stack with a layer of HfO₂, less this stack's. The learned potential is poor for open 4f shells, so it melted Lu in place of Yb, and only the DFT relaxation tells the two apart. There Yb is trivalent, with its 4f electrons held in the core, so their levels are left out of the gap. Our DFT code has no PAW file of Eu, Gd or Yb with 4f in the core, so VASP calculated these cells. The undoped ones are our DFT code's.", "check_against_measurements": "This method missed its check: for six elements, differences between mean shifts were 0.32 V off, where 0.25 was allowed and predicting no change gives 0.44. That supports a large change's direction, and not its size. The other quantities are unchecked. Measured with Sr alone, in other stacks: the most negative of five caps of unknown dose (Kirsch et al., Applied Physics Letters, 2008), whose shifts were 0.25 to 0.6 V in size (Sivasubramani et al., VLSI Symposium 2007). No measured shift was compared for Yb.", "limits": "There is no silicon channel, gate metal or fixed charge, and the layer was put at the interface by hand. The potentials have no explicit long-range electrostatics. PET-MAD's energies favour large dipoles more than r²SCAN's do, so it probably exaggerates differences between layers. The slab's free faces can set its gap. The melt's height is fixed by an assumed volume for each oxide, which the added thickness mostly repeats.", "note": "This is one small glass. Its step scatters from glass to glass by 0.6 to 1.2 V, depending on the layer, so only the mean of many is a prediction. A state's shares are of its weight inside VASP's PAW spheres, and another division would give other shares.", "zero_of_the_shifts": "The blank only adds HfO₂ to HfO₂, which should shift nothing, yet its vacuum step lies 0.26 ± 0.05 V from that of the stack with no layer, for an unknown cause. So the zero of these shifts is unsure by about that much, and those from the blank were mostly more negative than the measured ones.", "threshold_shift_of_all_cells_V": {"mean": -0.468, "standard_error": 0.078, "cells": 127, "mean_from_the_stack_with_no_layer": -0.205}, "r2SCAN": {"vacuum_step_hafnia_less_silica_eV": 0.79, "slab_gap_eV": 3.289, "highest_filled_state_shares": {"O": 0.95, "Si": 0.0, "Hf": 0.05, "Yb": 0.0, "Sr": 0.0}, "lowest_empty_state_shares": {"O": 0.43, "Si": 0.23, "Hf": 0.1, "Yb": 0.23, "Sr": 0.01}, "threshold_shift_V": -2.645, "largest_force_left_eV_per_angstrom": 0.069, "dopants": {"Sr": {"effective_coordination_number": 4.8, "oxygen_bond_angstrom": 2.476, "share_of_its_oxygens_on_Si": 0.4, "share_of_its_oxygens_on_Hf": 0.7}, "Yb": {"effective_coordination_number": 4.94, "oxygen_bond_angstrom": 2.194, "share_of_its_oxygens_on_Si": 0.38, "share_of_its_oxygens_on_Hf": 0.75}}, "Si_O_Si_bridges": 42, "oxygens_on_one_Si": 12, "O_O_bonds": 0}, "structure_from_the_learned_potentials": {"cell_angstrom": [10.5, 10.5, 29.0], "elements": "O O O O O O O O O O Si O O Si O Si O Si Si Si O O Si O Si Si O O O O O O O O O Si Si Si Si O O O O Si Si Si Si O O O O O O Si O Si Si Si O Si Si O O O Si O O O O O O O Hf O O Hf O O O Hf Hf O Hf O Hf Hf Hf Hf O Hf O O Hf O O O Hf Hf Hf O O O O O O O O O O O O Hf Hf O Hf Hf O O O Hf O O Hf O O O O O Hf O O O O O O Hf O O Hf O O O O Hf O O O O Yb O O O O O Yb Yb Sr Yb Yb Yb O Sr O", "tags": "0000001010011001100101110011100000010111111100110101001010111010101111111112112222111122112121221122222111122212112212111111212121221221221122221111111111111111111", "positions_angstrom": [[5.554, 1.892, 6.116], [6.562, 4.452, 5.608], [10.26, 9.547, 7.553], [0.335, 1.472, 8.672], [4.855, 10.169, 7.48], [3.696, 0.195, 5.14], [0.747, 2.616, 13.244], [0.95, 10.071, 5.227], [1.567, 8.747, 12.396], [6.982, 8.707, 7.581], [5.445, 3.518, 6.41], [3.401, 7.975, 10.625], [2.037, 0.65, 11.637], [2.313, 3.588, 6.044], [0.058, 5.784, 7.819], [3.23, 7.289, 9.179], [6.482, 8.256, 14.216], [0.138, 5.9, 6.204], [1.889, 1.726, 8.276], [5.705, 8.386, 12.854], [4.656, 7.613, 8.386], [2.6, 5.733, 9.283], [3.216, 7.642, 16.649], [7.916, 3.454, 9.349], [2.177, 0.62, 5.6], [10.296, 10.442, 8.882], [6.234, 5.509, 10.005], [3.252, 3.026, 11.683], [9.462, 2.38, 11.155], [8.821, 9.131, 5.523], [3.919, 3.954, 5.952], [5.776, 3.847, 8.0], [0.394, 7.495, 5.855], [2.238, 0.575, 7.208], [6.264, 9.827, 5.34], [6.005, 0.193, 11.007], [7.304, 8.705, 5.968], [3.172, 1.56, 11.011], [1.033, 6.321, 9.012], [2.629, 6.321, 12.569], [8.767, 0.59, 9.268], [9.485, 7.877, 12.13], [4.117, 8.566, 12.986], [9.778, 6.385, 11.772], [7.601, 5.665, 6.05], [6.919, 4.729, 8.804], [8.326, 1.998, 10.033], [6.441, 9.724, 12.224], [7.612, 5.646, 7.673], [1.749, 7.775, 8.579], [9.173, 5.46, 5.604], [6.261, 4.347, 12.464], [2.057, 3.175, 7.591], [10.387, 9.056, 6.011], [0.429, 9.707, 10.157], [5.102, 0.3, 5.996], [6.636, 5.664, 11.551], [5.566, 8.991, 8.346], [0.169, 6.168, 10.39], [0.896, 10.01, 11.681], [9.95, 1.908, 12.649], [7.103, 7.134, 5.513], [2.028, 6.602, 16.105], [1.957, 2.213, 5.178], [2.903, 7.823, 12.183], [1.336, 4.87, 5.694], [5.787, 9.675, 9.787], [8.258, 5.614, 11.68], [4.642, 1.001, 11.468], [10.322, 5.364, 12.952], [2.99, 1.605, 9.436], [6.987, 1.455, 10.82], [4.877, 2.96, 13.078], [4.754, 4.582, 19.922], [8.338, 6.668, 20.17], [1.36, 7.251, 22.328], [7.78, 2.273, 16.344], [4.849, 7.064, 20.231], [8.36, 5.885, 23.804], [10.11, 4.586, 23.432], [4.862, 2.002, 22.331], [4.862, 5.882, 23.8], [10.281, 6.22, 19.667], [8.31, 1.653, 20.232], [1.299, 3.371, 18.525], [9.021, 8.968, 17.259], [6.608, 9.834, 23.43], [6.613, 4.589, 23.431], [6.889, 6.245, 17.719], [6.438, 0.475, 19.708], [6.609, 8.362, 22.038], [6.847, 5.378, 15.067], [1.359, 2.0, 22.332], [1.419, 10.04, 19.238], [1.359, 8.691, 23.853], [8.358, 0.633, 23.807], [6.616, 7.201, 15.961], [10.065, 0.817, 19.673], [10.108, 9.836, 23.431], [3.111, 3.111, 22.046], [10.11, 3.112, 22.044], [8.357, 8.691, 23.85], [4.864, 3.442, 23.857], [5.121, 1.905, 20.262], [9.923, 10.253, 16.059], [5.513, 1.644, 14.272], [4.826, 9.756, 19.682], [4.857, 0.632, 23.803], [10.11, 8.362, 22.041], [3.11, 8.363, 22.041], [3.065, 4.623, 18.121], [8.36, 7.25, 22.325], [3.162, 5.855, 19.722], [10.441, 1.84, 17.898], [4.859, 7.25, 22.326], [3.111, 4.586, 23.433], [1.032, 2.134, 20.191], [1.361, 5.881, 23.801], [1.378, 4.854, 19.965], [6.501, 5.736, 19.708], [8.788, 7.393, 15.795], [2.932, 2.138, 18.1], [2.992, 9.045, 19.859], [1.563, 7.356, 20.272], [8.361, 3.443, 23.857], [8.534, 9.975, 18.926], [10.107, 5.833, 21.845], [10.239, 7.493, 18.047], [8.36, 1.999, 22.332], [5.219, 3.7, 16.68], [1.359, 3.44, 23.86], [3.102, 0.584, 21.846], [6.917, 3.951, 18.817], [3.11, 5.835, 21.846], [10.106, 0.584, 21.847], [4.674, 2.988, 18.603], [4.86, 8.69, 23.854], [6.607, 0.584, 21.846], [7.172, 4.17, 16.856], [7.082, 9.261, 16.568], [1.357, 0.631, 23.805], [6.612, 5.834, 21.843], [6.613, 3.113, 22.043], [3.108, 9.837, 23.431], [3.543, 3.952, 14.073], [3.234, 9.144, 16.178], [5.803, 1.27, 17.962], [3.128, 7.596, 18.322], [9.871, 2.386, 15.894], [5.982, 7.046, 11.983], [9.097, 4.388, 15.699], [4.551, 6.776, 16.18], [1.218, 3.774, 16.304], [8.787, 2.28, 13.722], [10.447, 5.93, 16.462], [6.344, 0.789, 16.061], [8.827, 9.141, 13.94], [1.86, 4.39, 12.777], [3.317, 4.76, 16.051], [8.341, 4.461, 13.745], [10.194, 0.245, 12.542], [1.855, 0.308, 16.955], [10.076, 4.82, 18.251]]}, "structure_after_r2SCAN": {"cell_angstrom": [10.5, 10.5, 29.0], "elements": "O O O O O O O O O O Si O O Si O Si O Si Si Si O O Si O Si Si O O O O O O O O O Si Si Si Si O O O O Si Si Si Si O O O O O O Si O Si Si Si O Si Si O O O Si O O O O O O O Hf O O Hf O O O Hf Hf O Hf O Hf Hf Hf Hf O Hf O O Hf O O O Hf Hf Hf O O O O O O O O O O O O Hf Hf O Hf Hf O O O Hf O O Hf O O O O O Hf O O O O O O Hf O O Hf O O O O Hf O O O O Yb O O O O O Yb Yb Sr Yb Yb Yb O Sr O", "tags": "0000001010011001100101110011100000010111111100110101001010111010101111111112112222111122112121221122222111122212112212111111212121221221221122221111111111111111111", "positions_angstrom": [[5.554, 1.892, 6.116], [6.562, 4.452, 5.608], [10.26, 9.547, 7.553], [0.335, 1.472, 8.672], [4.855, 10.169, 7.48], [3.696, 0.195, 5.14], [0.808, 2.66, 13.192], [0.95, 10.071, 5.227], [1.653, 8.793, 12.404], [6.982, 8.707, 7.581], [5.445, 3.518, 6.41], [3.432, 7.97, 10.634], [2.056, 0.678, 11.608], [2.313, 3.588, 6.044], [0.058, 5.784, 7.819], [3.239, 7.29, 9.194], [6.631, 8.297, 14.249], [0.138, 5.9, 6.204], [1.889, 1.726, 8.276], [5.805, 8.393, 12.909], [4.656, 7.613, 8.386], [2.604, 5.738, 9.267], [3.534, 7.81, 16.737], [7.927, 3.444, 9.315], [2.177, 0.62, 5.6], [10.296, 10.442, 8.882], [6.307, 5.497, 10.048], [3.311, 3.04, 11.799], [9.467, 2.382, 11.156], [8.821, 9.131, 5.523], [3.919, 3.954, 5.952], [5.776, 3.847, 8.0], [0.394, 7.495, 5.855], [2.238, 0.575, 7.208], [6.264, 9.827, 5.34], [6.021, 0.187, 11.009], [7.304, 8.705, 5.968], [3.2, 1.612, 11.043], [1.041, 6.341, 9.012], [2.682, 6.336, 12.587], [8.771, 0.589, 9.258], [9.597, 7.943, 12.191], [4.205, 8.548, 13.018], [9.868, 6.449, 11.811], [7.601, 5.665, 6.05], [6.919, 4.729, 8.804], [8.337, 2.001, 10.031], [6.483, 9.732, 12.22], [7.612, 5.646, 7.673], [1.77, 7.79, 8.568], [9.173, 5.46, 5.604], [6.384, 4.37, 12.521], [2.057, 3.175, 7.591], [10.387, 9.056, 6.011], [0.444, 9.714, 10.154], [5.102, 0.3, 5.996], [6.739, 5.676, 11.598], [5.566, 8.991, 8.346], [0.18, 6.248, 10.378], [0.93, 10.025, 11.679], [9.985, 1.942, 12.655], [7.103, 7.134, 5.513], [2.343, 6.769, 16.196], [1.957, 2.213, 5.178], [2.974, 7.841, 12.212], [1.336, 4.87, 5.694], [5.8, 9.675, 9.779], [8.359, 5.673, 11.718], [4.661, 0.996, 11.456], [10.444, 5.426, 12.968], [2.982, 1.689, 9.457], [6.996, 1.456, 10.805], [5.006, 2.994, 13.116], [5.103, 4.793, 19.96], [8.696, 6.865, 20.236], [1.721, 7.446, 22.397], [8.078, 2.476, 16.412], [5.195, 7.262, 20.307], [8.721, 6.08, 23.873], [10.471, 4.781, 23.502], [5.223, 2.197, 22.4], [5.223, 6.077, 23.869], [10.636, 6.435, 19.733], [8.677, 1.835, 20.306], [1.625, 3.576, 18.624], [9.345, 9.164, 17.296], [6.969, 10.03, 23.499], [6.974, 4.784, 23.5], [7.195, 6.453, 17.805], [6.792, 0.687, 19.806], [6.97, 8.557, 22.107], [7.132, 5.544, 15.162], [1.72, 2.195, 22.401], [1.799, 10.243, 19.331], [1.72, 8.886, 23.922], [8.719, 0.828, 23.876], [6.902, 7.356, 16.05], [10.416, 1.011, 19.759], [10.469, 10.031, 23.5], [3.472, 3.307, 22.116], [10.471, 3.307, 22.114], [8.718, 8.887, 23.919], [5.224, 3.637, 23.926], [5.485, 2.111, 20.34], [10.217, 10.475, 16.099], [5.669, 1.751, 14.355], [5.182, 9.967, 19.755], [5.218, 0.828, 23.872], [10.471, 8.557, 22.11], [3.471, 8.558, 22.11], [3.371, 4.812, 18.202], [8.72, 7.445, 22.395], [3.505, 6.052, 19.8], [10.782, 2.044, 17.969], [5.22, 7.446, 22.395], [3.472, 4.781, 23.502], [1.365, 2.349, 20.248], [1.722, 6.076, 23.87], [1.72, 5.062, 20.039], [6.847, 5.942, 19.8], [9.079, 7.556, 15.856], [3.269, 2.35, 18.168], [3.363, 9.243, 19.963], [1.908, 7.557, 20.343], [8.722, 3.638, 23.926], [8.903, 10.183, 18.939], [10.468, 6.028, 21.914], [10.546, 7.691, 18.091], [8.721, 2.194, 22.402], [5.55, 3.879, 16.784], [1.72, 3.635, 23.93], [3.464, 0.779, 21.915], [7.289, 4.165, 18.902], [3.471, 6.03, 21.916], [10.467, 0.779, 21.917], [5.008, 3.173, 18.7], [5.221, 8.885, 23.923], [6.968, 0.779, 21.916], [7.486, 4.361, 16.959], [7.416, 9.447, 16.536], [1.718, 0.827, 23.874], [6.973, 6.029, 21.912], [6.974, 3.308, 22.113], [3.47, 10.032, 23.5], [3.781, 4.039, 14.16], [3.563, 9.306, 16.233], [6.156, 1.469, 18.055], [3.481, 7.789, 18.406], [10.172, 2.513, 15.991], [6.073, 7.057, 12.019], [9.407, 4.536, 15.74], [4.862, 6.926, 16.271], [1.542, 3.956, 16.258], [8.868, 2.34, 13.758], [10.748, 6.106, 16.513], [6.646, 0.988, 16.147], [8.952, 9.254, 14.025], [1.979, 4.419, 13.034], [3.64, 4.917, 16.145], [8.523, 4.548, 13.846], [10.242, 0.284, 12.539], [2.222, 0.496, 17.045], [10.45, 5.026, 18.312]]}, "run_times": ["melt and quench of 2 cells with the learned potential PET-MAD, 64 runs (163 atoms): 2,283 to 5,986 s each on 4 vCPUs (AMD EPYC, Intel Xeon).", "r²SCAN relaxation in VASP, 127 runs (163 atoms): 1,312 to 5,011 s each on 16 vCPUs (AMD EPYC, Intel Xeon).", "HSE06 single point in VASP, 4 runs (163 atoms): 970 to 1,998 s each on 16 vCPUs (AMD EPYC)."]}